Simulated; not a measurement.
{"formula": "SrCa7Mn5Ti3O23", "space_group": "P1", "property": "relaxed structure and formation energy", "method": {"name": "r²SCAN+U (U = 1.7 eV on Mn and 1.4 eV on Ti)", "program": "dft", "known_error": "On oxides and halides with a U in our tests, it missed measured formation enthalpies by 0.03 eV per atom and volumes by 1% on average. Its competing phases and elements may have used any of our builds. Put on one zero, their energies agreed within 0.13 meV per atom in nine of ten, but about one magnetic run in fifty ended in another state."}, "notes": ["The hull is built from a list of measured and predicted phases of these elements, in the same method. Most of those were relaxed by a learned potential and then loosely by DFT, which in a few left the potential's cell as it was.", "The energies of the metals with a U, and of O₂, F₂ and Cl₂, each have a shift that is fitted to measured formation enthalpies.", "The states at the Fermi level are averaged over about 0.1 eV.", "A label such as Ca1 counts that element's sites, in the structure's order.", "The formation energy is relative to fcc Sr (ferromagnetic in r²SCAN, unlike the real metal; the moments lower that metal by about 8 meV per Sr atom), fcc Ca, Mn's fitted energy, Ti's fitted energy and O₂'s fitted energy.", "r²SCAN+U can choose the wrong magnetic order, or give one to a crystal that really has none."], "caution": "Some of these results are doubtful; see the notes after them.", "structure": {"cell": {"a": 7.61, "b": 7.592, "c": 7.578, "alpha": 90.14, "beta": 89.72, "gamma": 90.17}, "sites": [["Sr", "1a", 0.0103, -0.0006, 0.0131], ["Ca", "1a", 0.5282, 0.0126, 0.0045], ["Ca", "1a", 0.5058, 0.4909, -0.0199], ["Ca", "1a", 0.5414, 0.0038, 0.5224], ["Ca", "1a", 0.4943, 0.4759, 0.4955], ["Ca", "1a", 1.0199, -0.0012, 0.5233], ["Ca", "1a", 0.9893, 0.4854, 0.4798], ["Ca", "1a", 0.9781, 0.485, -0.0206], ["Mn", "1a", 0.2635, 0.2435, 0.2539], ["Mn", "1a", 0.7544, 0.2456, 0.2533], ["Mn", "1a", 0.7611, 0.245, 0.7484], ["Mn", "1a", 0.7607, 0.74, 0.2489], ["Mn", "1a", 0.7605, 0.7413, 0.7471], ["Ti", "1a", 0.2588, 0.246, 0.7533], ["Ti", "1a", 0.243, 0.7341, 0.244], ["Ti", "1a", 0.2667, 0.7428, 0.7504], ["O", "1a", 0.0082, 0.2203, 0.7775], ["O", "1a", 0.0107, 0.2801, 0.2198], ["O", "1a", 0.0137, 0.7678, 0.7751], ["O", "1a", 0.0184, 0.6971, 0.2059], ["O", "1a", 0.2428, 0.4945, 0.8003], ["O", "1a", 0.2934, 0.2082, 0.0067], ["O", "1a", 0.228, 0.2855, 0.5006], ["O", "1a", 0.3188, 0.4942, 0.2241], ["O", "1a", 0.2483, 0.7024, 0.496], ["O", "1a", 0.2856, 0.994, 0.7119], ["O", "1a", 0.2332, 0.9914, 0.289], ["O", "1a", 0.3228, 0.7809, 0.0088], ["O", "1a", 0.519, 0.7105, 0.7105], ["O", "1a", 0.5073, 0.2106, 0.2955], ["O", "1a", 0.5156, 0.2685, 0.7203], ["O", "1a", 0.7279, 0.2771, 1.0013], ["O", "1a", 0.7543, 0.9887, 0.217], ["O", "1a", 0.7306, 0.9929, 0.7773], ["O", "1a", 0.7963, 0.2089, 0.5005], ["O", "1a", 0.7231, 0.4955, 0.294], ["O", "1a", 0.7906, 0.7832, 0.4966], ["O", "1a", 0.7969, 0.4932, 0.7188], ["O", "1a", 0.725, 0.7056, 0.9992]], "relaxed_in": "r²SCAN+U (U = 1.7 eV on Mn and 1.4 eV on Ti)", "before_relaxation": {"source": "a calculated one from the Materials Project", "space_group": "P1", "cell": {"a": 7.706, "b": 7.733, "c": 7.74, "alpha": 90.05, "beta": 90.03, "gamma": 90.02}, "sites": [["Sr", "1a", 0, 0, 0], ["Ca", "1a", 0.5286, 0.0064, 0.0019], ["Ca", "1a", 0.5291, 0.4822, 0.0021], ["Ca", "1a", 0.536, 0.0108, 0.4957], ["Ca", "1a", 0.5374, 0.4754, 0.4954], ["Ca", "1a", 0.981, 0.0117, 0.4962], ["Ca", "1a", 0.982, 0.4758, 0.4956], ["Ca", "1a", 0.988, 0.4817, 0.0019], ["Mn", "1a", 0.2603, 0.2441, 0.2459], ["Mn", "1a", 0.7591, 0.2433, 0.2479], ["Mn", "1a", 0.7592, 0.2435, 0.7496], ["Mn", "1a", 0.7586, 0.7423, 0.2451], ["Mn", "1a", 0.7585, 0.7422, 0.7529], ["Ti", "1a", 0.2611, 0.2461, 0.7541], ["Ti", "1a", 0.2607, 0.7415, 0.2639], ["Ti", "1a", 0.2609, 0.7426, 0.7354], ["O", "1a", 0.0078, 0.2448, 0.7433], ["O", "1a", 0.0099, 0.2465, 0.2571], ["O", "1a", 0.0142, 0.7405, 0.7674], ["O", "1a", 0.0148, 0.7402, 0.2293], ["O", "1a", 0.2602, 0.5001, 0.7822], ["O", "1a", 0.2611, 0.2418, 0.0023], ["O", "1a", 0.2612, 0.245, 0.4995], ["O", "1a", 0.2606, 0.4976, 0.2258], ["O", "1a", 0.2623, 0.7402, 0.4991], ["O", "1a", 0.2619, 0.985, 0.7776], ["O", "1a", 0.262, 0.9877, 0.2303], ["O", "1a", 0.5043, 0.7418, 0.2249], ["O", "1a", 0.505, 0.7415, 0.7712], ["O", "1a", 0.5092, 0.2442, 0.2538], ["O", "1a", 0.5112, 0.244, 0.7452], ["O", "1a", 0.7557, 0.2466, 0.9985], ["O", "1a", 0.7557, 0.9926, 0.2574], ["O", "1a", 0.7556, 0.9934, 0.7413], ["O", "1a", 0.7585, 0.2443, 0.4995], ["O", "1a", 0.7584, 0.493, 0.2542], ["O", "1a", 0.7578, 0.7405, 0.4986], ["O", "1a", 0.7586, 0.4922, 0.7445], ["O", "1a", 0.7588, 0.7385, 0.9993]]}}, "values": {"formation_energy_eV_per_atom": -2.888, "energy_above_hull_meV_per_atom": 40, "band_gap_eV": 0.0, "states_at_fermi_level_per_eV_per_atom": 0.04, "unenhanced_sommerfeld_coefficient_mJ_per_K2_per_mol_of_atoms": 0.1, "density_g_per_cm3": 4.38, "volume_Å3_per_atom": 11.23, "magnetic_order": "ferromagnetic", "kind_of_order_is_decided_in_this_method": true, "net_moment_μB_per_formula_unit": 17.0, "dimensions_of_bonding": 3, "is_polar": true, "nearest_neighbours_Å": {"Ti–O": 1.76, "Mn–O": 1.87, "Ca–O": 2.31, "Sr–O": 2.45}, "neighbours": {"Sr": "12 O at 2.45 to 3.11 Å [distorted SrO₁₂ cuboctahedron]", "Ca1": "9 O at 2.31 to 2.91 Å [2 more O at 3.11 to 3.19 Å]", "Ca2": "10 O at 2.33 to 2.96 Å [1 more O at 3.20 Å]", "Ca3": "11 O at 2.35 to 3.21 Å and 3 Mn (1 at 3.01, 1 at 3.12 and 1 at 3.18 Å)", "Ca4": "8 O (7 at 2.32 to 2.55 and 1 at 2.87 Å) [2 more O at 3.00 to 3.07 Å]", "Ca5": "11 O at 2.34 to 3.14 Å [1 more O at 3.32 Å]", "Ca6": "12 O at 2.32 to 3.16 Å and 5 Mn at 3.07 to 3.30 Å [distorted CaO₁₂ cuboctahedron]", "Ca7": "8 O at 2.37 to 2.66 Å [1 more O at 3.07 Å]", "Mn1, Mn2 and Mn5": "6 O at 1.87 to 1.98 Å [MnO₆ octahedron, angles 84 to 96°]", "Mn3": "6 O at 1.89 to 1.95 Å [MnO₆ octahedron]", "Mn4": "5 O at 1.91 to 2.01 Å [MnO₅ square pyramid]", "Ti1 and Ti3": "6 O at 1.92 to 2.03 Å [TiO₆ octahedron, angles 84 to 96°]", "Ti2": "5 O at 1.76 to 1.98 Å [TiO₅ square pyramid]", "O1, O3 and O4": "1 Mn at 1.90 to 2.01 Å, 1 Ti at 1.76 to 1.94 Å (Mn–O–Ti 154 to 164°), 1 Sr at 2.45 to 2.72 Å and 2 Ca at 2.37 to 2.66 Å", "O2": "2 Mn at 1.96 and 1.98 Å (158° apart), 2 Ca at 2.41 and 2.51 Å and 1 Sr at 2.64 Å", "O5": "2 Ti at 1.92 and 1.93 Å (156° apart) and 4 Ca (2 at 2.42 to 2.43 and 2 at 3.00 to 3.11 Å)", "O6 and O11": "1 Mn at 1.90 to 1.95 Å, 1 Ti at 1.96 to 1.98 Å (Mn–O–Ti 158 to 160°), 2 Ca (1 at 2.33 to 2.40 and 1 at 2.69 to 2.95 Å) and 1 Sr at 2.67 to 2.70 Å", "O7 and O13": "1 Mn at 1.87 to 1.91 Å, 1 Ti at 1.95 to 1.96 Å (Mn–O–Ti 156 to 157°) and 3 Ca at 2.38 to 2.69 Å", "O8": "1 Ti at 1.92 Å, 1 Mn at 1.96 Å (Ti–O–Mn 148°) and 2 Ca at 2.33 and 2.46 Å", "O9": "2 Ti at 1.93 and 1.96 Å (164° apart) and 4 Ca at 2.55 to 3.20 Å", "O10": "2 Ti at 1.93 and 1.95 Å (159° apart) and 3 Ca (1 at 2.41, 1 at 2.48 and 1 at 2.90 Å)", "O12": "2 Ti at 1.91 and 2.03 Å (144° apart), 2 Ca at 2.35 and 2.62 Å and 1 Sr at 2.90 Å", "O14, O19, O21 and O23": "2 Mn at 1.90 to 1.95 Å (155 to 157° apart) and 3 Ca at 2.33 to 2.77 Å", "O15": "1 Mn at 1.89 Å, 1 Ti at 1.98 Å (Mn–O–Ti 163°) and 4 Ca (3 at 2.33 to 2.59 and 1 at 2.91 Å)", "O16": "2 Mn at 1.94 and 1.95 Å (160° apart), 3 Ca (1 at 2.35, 1 at 2.48 and 1 at 2.51 Å) and 1 Sr at 3.02 Å", "O17": "2 Mn at 1.91 and 1.97 Å (165° apart), 3 Ca (1 at 2.37, 1 at 2.82 and 1 at 3.09 Å) and 1 Sr at 2.48 Å", "O18": "2 Mn at 1.94 Å (161° apart), 3 Ca (1 at 2.31, 1 at 2.42 and 1 at 2.92 Å) and 1 Sr at 2.79 Å", "O20 and O22": "2 Mn at 1.91 to 1.94 Å (155 to 159° apart) and 3 Ca (2 at 2.32 to 2.47 and 1 at 2.87 to 2.90 Å)"}, "shortest_distances_of_other_pairs_Å": {"Ca–Ti": 3.14, "Sr–Ti": 3.21, "Sr–Mn": 3.24, "Ca–Ca": 3.59, "Mn–Ti": 3.67, "Sr–Ca": 3.67, "Mn–Mn": 3.74, "Ti–Ti": 3.74}, "lowest_mixture_of_other_formulas": [{"formula": "CaTiO3", "space_group": "Pnma", "share_of_atoms": 0.299, "formation_energy_eV_per_atom": -3.455, "structure_is_from": "the Materials Project"}, {"formula": "Ca2MnO4", "space_group": "I4_1/acd", "share_of_atoms": 0.254, "formation_energy_eV_per_atom": -2.784, "structure_is_from": "the Materials Project"}, {"formula": "CaMn2O4", "space_group": "Pbcm", "share_of_atoms": 0.179, "formation_energy_eV_per_atom": -2.469}, {"formula": "Ca2Mn3O8", "space_group": "C2/m", "share_of_atoms": 0.139, "formation_energy_eV_per_atom": -2.432, "structure_is_from": "the Materials Project"}, {"formula": "Sr3MnTi2O9", "space_group": "P-3m1", "share_of_atoms": 0.128, "formation_energy_eV_per_atom": -3.16, "structure_is_from": "Alexandria"}], "energy_above_that_mixture_meV_per_atom": 40}, "notes_on_the_results": {"notes": ["DFT reaches this structure both by itself and after a learned potential has taken the relaxation's first steps. No distortion of lower symmetry was looked for, except any that an order of spins or orbitals brings, so the crystal may be unstable against one.", "The crystal's relaxation moved far from the starting structure.", "Through its 12 O, Sr shares faces with 6 Ca, 5 Mn and 3 Ti, and corners with 12 Ca. Through its 8 to 12 O, each Ca shares faces with 0 to 2 Sr, 2 to 4 Ca, 1 to 5 Mn and 0 to 3 Ti, edges with 0 to 3 Ca, 0 to 3 Mn and 0 to 3 Ti, and corners with 0 to 4 Sr, 5 to 8 Ca, 0 to 1 Mn and 0 to 1 Ti. Through its 5 to 6 O, each Mn shares faces with 1 Sr and 1 to 6 Ca, edges with 1 to 5 Ca, and corners with 0 to 1 Ca, 2 to 6 Mn (Mn–O–Mn 155 to 165°) and 0 to 4 Ti. Through its 6 O, Ti1 shares faces with 1 Sr and 5 Ca, edges with 2 Ca, and corners with 4 Mn and 2 Ti (Ti–O–Ti 156 to 159°). Through its 5 O, Ti2 shares faces with 1 Sr and 1 Ca, edges with 4 Ca, and corners with 2 Ca, 3 Mn and 2 Ti (Ti–O–Ti 144 to 164°). Through its 6 O, Ti3 shares faces with 1 Sr and 4 Ca, edges with 3 Ca, and corners with 2 Mn and 4 Ti (Ti–O–Ti 144 to 164°).", "No other structure of this formula was found to lie lower.", "Occupations of the d shells' natural orbitals, out of 1 for each spin, with U = 1.7 eV on Mn and 1.4 eV on Ti: Mn1, majority 0.99 × 3, 0.59, 0.47 and minority 0.30, 0.28, 0.13, 0.12, 0.11; Mn2, majority 1.00, 0.99 × 2, 0.63, 0.57 and minority 0.25 × 2, 0.12, 0.11, 0.10; Mn3, majority 1.00, 0.99 × 2, 0.64, 0.48 and minority 0.28, 0.26, 0.13, 0.12 × 2; Mn4, majority 1.00, 0.99 × 2, 0.94, 0.51 and minority 0.25, 0.14, 0.11, 0.09 × 2. Other sites are left out.", "The electrons with a U may settle in several states, and this is the lowest that a search found in this cell.", "Its Fermi level lies about 0.8 eV above a gap of about 0.4 eV, with 1 electron between them for every 39 atoms.", "The crystal comes out as a metal with its U, which suits insulators: a U favours moments, and an order of charges or orbitals that would open a gap can be missed."]}, "run_times": {"relaxation_and_ground_state": ["The learned potential PET-OMat, first guess at the structure, which DFT may not use (39 atoms): 23 s on 4 vCPUs (AMD EPYC).", "r²SCAN+U single point, 71 runs (spin-polarised): from 13 s (39 atoms, 16 k-points, light settings) to 7.9 min (78 atoms, 36 k-points, light settings) on 16 vCPUs, summing to 3.2 h.", "r²SCAN+U search for the lowest filling of the orbitals, 3 runs (39 atoms, 8 k-points, spin-polarised, light settings): 13 to 41 s each on 16 vCPUs, summing to 95 s.", "r²SCAN+U relaxation, 11 runs (spin-polarised): from 2.5 min (39 atoms, 96 k-points, 7 steps) to 29 min (78 atoms, 100 k-points, 6 steps) on 16 vCPUs, summing to 1.7 h.", "r²SCAN+U single point with band energies, 2 runs (39 atoms, 200 k-points, spin-polarised): 4.3 min (bands at 220 k-points) and 6.9 min (bands at 14 k-points) on 16 vCPUs.", "Together these used 81 vCPU-hours."]}}